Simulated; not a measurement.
{"series": "OOH*, on the clean faces of conductors", "what_changes": "the face", "about": "These values are gathered from the members' own records, and the series may have further members that aren't given here. A pair of members is compared in the methods that have both. The methods disagree on it if two put it in opposite orders, each by more than any stated margin, and it's otherwise too close to tell if one is within that margin. Signs are counted likewise. A percentage is null where the mean size is within the margin. Agreement between methods doesn't show that they're right.", "quantities": [{"quantity": "the energy of 2 H2O(g) → OOH* + 1.5 H2(g), in eV", "methods_and_checks": ["Plane-wave PAW DFT. rev-vdW-DF2 made the structures and vibrations, from starts that learned potentials proposed, and r²SCAN+rVV10, optB88-vdW and RPBE are single points on those structures. optB88-vdW is close kin to rev-vdW-DF2, so their agreement shows little, and RPBE has no dispersion, so it binds large fragments too weakly. A star marks what is adsorbed. Each fragment is alone in its cell on a clean face, where a film that grows is crowded and rough. Energies are electronic, with no zero-point energy unless they say so. Against 9 binding energies of H, O and small molecules on Ru, Rh and Ir, derived from measurements, the mean absolute error was 0.33 eV (29% of the mean size) in rev-vdW-DF2, 0.49 (43%) in r²SCAN+rVV10, 0.33 (29%) in optB88-vdW and 0.29 (25%) in RPBE. In rev-vdW-DF2, all of them were too strong. RPBE's error is mostly that of NH₃ and two alkanes, which it binds too weakly or not at all. In rev-vdW-DF2, 7 differences between them of over 0.2 eV (0.61 on average) were 25% off, and 100% had the right sign. So rev-vdW-DF2 missed our pass mark (0.2 eV and 25%, with differences under 50% off and 85% right in sign). Trends between faces are barely tested. No measured case had a halogen, a precursor or a large ligand, or was on Mo or a compound."], "members": [{"member": "Cu(111)", "rev-vdW-DF2": 3.16, "r²SCAN+rVV10": 3.08, "optB88-vdW": 3.04, "RPBE": 3.88}, {"member": "Ir(111)", "note": "In DFT 4 of its 6 starts didn't stay whole, and the lowest of those became OH* + O*, so this minimum may be a high and short-lived one, whose energy is no guide to how strongly the face binds it.", "rev-vdW-DF2": 3.24, "r²SCAN+rVV10": 3.35, "optB88-vdW": 3.14, "RPBE": 3.8}, {"member": "Pt(111)", "note": "In DFT 1 of its 5 starts didn't stay whole, and the lowest of those became OH* + O*, so this minimum may be a high and short-lived one, whose energy is no guide to how strongly the face binds it.", "rev-vdW-DF2": 3.55, "r²SCAN+rVV10": 3.59, "optB88-vdW": 3.48, "RPBE": 4.24}, {"member": "Rh(111)", "note": "In DFT 3 of its 4 starts didn't stay whole, and the lowest of those became OH* + O*, so this minimum may be a high and short-lived one, whose energy is no guide to how strongly the face binds it.", "rev-vdW-DF2": 3.07, "r²SCAN+rVV10": 3.22, "optB88-vdW": 2.96, "RPBE": 3.69}, {"member": "Ru(0001)", "note": "In DFT 1 of its 3 starts didn't stay whole, and the lowest of those became OH* + O*, so this minimum may be a high and short-lived one, whose energy is no guide to how strongly the face binds it.", "rev-vdW-DF2": 2.63, "r²SCAN+rVV10": 2.83, "optB88-vdW": 2.52, "RPBE": 3.23}, {"member": "W(110)", "note": "In DFT 1 of its 4 starts didn't stay whole, and the lowest of those became OH* + O*, so this minimum may be a high and short-lived one, whose energy is no guide to how strongly the face binds it.", "rev-vdW-DF2": 2.29, "r²SCAN+rVV10": 2.45, "optB88-vdW": 2.19, "RPBE": 2.77}], "agreement": {"margin": 0.05, "all methods but RPBE": {"on_each_member's_sign": {"agree": 6, "disagree": 0}, "on_each_pair's_order": {"agree": 14, "disagree": 1}}, "all methods": {"on_each_member's_sign": {"agree": 6, "disagree": 0}, "on_each_pair's_order": {"agree": 13, "disagree": 2}}, "r²SCAN+rVV10 against rev-vdW-DF2": {"on_each_member's_sign": {"agree": 6, "disagree": 0}, "on_each_pair's_order": {"agree": 14, "disagree": 1}, "mean_difference": 0.0967, "mean_absolute_difference_as_percent_of_the_mean_size": 4.1, "mean_absolute_difference_in_changes_between_members_as_percent_of_their_mean_size": 21.9}, "optB88-vdW against rev-vdW-DF2": {"on_each_member's_sign": {"agree": 6, "disagree": 0}, "on_each_pair's_order": {"agree": 15, "disagree": 0}, "mean_difference": -0.102, "mean_absolute_difference_as_percent_of_the_mean_size": 3.4, "mean_absolute_difference_in_changes_between_members_as_percent_of_their_mean_size": 3.5}, "RPBE against rev-vdW-DF2": {"on_each_member's_sign": {"agree": 6, "disagree": 0}, "on_each_pair's_order": {"agree": 14, "disagree": 1}, "mean_difference": 0.612, "mean_absolute_difference_as_percent_of_the_mean_size": 20.5, "mean_absolute_difference_in_changes_between_members_as_percent_of_their_mean_size": 19.6}}}]}